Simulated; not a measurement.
{"formula": "Er5Bi3", "space_group": "Pnma", "property": "relaxed structure and formation energy", "method": {"name": "r²SCAN+rVV10", "program": "our DFT code"}, "notes": ["A learned potential took the relaxation's first steps, and DFT finished it. No distortion of lower symmetry was looked for, except any that an order of spins or orbitals brings, so the crystal may be unstable against one.", "The values with spin–orbit coupling rest on a further run, with no atom moved. All the others leave it out. In our tests on four compounds of Pb, formation energies lay 0.12 eV per atom below measured enthalpies on average without the coupling, and 0.03 below with it. The coupling's change in the states at the Fermi level is from a coarse mesh of k-points, which in our tests left it up to 0.06 per eV per atom off.", "The hull is built from a list of measured and predicted phases of these elements, in the same method. Most of those were relaxed by a learned potential and then loosely by DFT, which in a few left the potential's cell as it was.", "The states at the Fermi level are averaged over about 0.1 eV.", "A label such as Er1 counts that element's sites, in the structure's order.", "The relaxed crystal is itself among the listed phases, one from the Materials Project.", "Er is calculated as trivalent, with its 4f electrons held in the core, so their moment and levels are left out. Its PAW file is pslibrary's, regenerated with an added f projector that was set by agreement with VASP.", "Its values with spin–orbit coupling are our DFT code's without it, plus the changes that VASP finds in r²SCAN, since our DFT code can't add it with our PAW files that hold 4f electrons in the core."], "values": {"formation_energy_eV_per_atom": -0.814, "energy_above_hull_meV_per_atom": 0, "band_gap_eV": 0.0, "states_at_fermi_level_per_eV_per_atom": 0.66, "unenhanced_sommerfeld_coefficient_mJ_per_K2_per_mol_of_atoms": 1.55, "density_g_per_cm3": 10.86, "volume_Å3_per_atom": 27.97, "magnetic_order_without_4f_moments": "none", "formation_energy_with_spin_orbit_eV_per_atom": -0.787, "band_gap_with_spin_orbit_eV": 0.0, "states_at_fermi_level_with_spin_orbit_per_eV_per_atom": 0.67, "dimensions_of_bonding": 3, "is_polar": false, "nearest_neighbours_Å": {"Er–Bi": 3.02}, "neighbours": {"Er1": "5 Bi (1 at 3.10, 2 at 3.15 and 2 at 3.17 Å) and 5 Er at 3.28 to 3.69 Å", "Er2": "6 Bi at 3.07 to 3.43 Å and 2 Er at 3.51 and 3.63 Å", "Er3": "5 Bi (1 at 3.02, 2 at 3.21 and 2 at 3.30 Å) and 5 Er (2 at 3.41, 2 at 3.68 and 1 at 3.69 Å)", "Er4": "5 Bi at 3.03 to 3.52 Å and 5 Er at 3.28 to 3.68 Å", "Bi1": "8 Er at 3.02 to 3.43 Å [triangular dodecahedron]", "Bi2": "9 Er at 3.15 to 3.52 Å"}, "lowest_mixture_of_other_formulas": [{"formula": "Er2Bi", "space_group": "P4/nmm", "share_of_atoms": 0.75, "formation_energy_eV_per_atom": -0.725, "structure_is_from": "Alexandria"}, {"formula": "ErBi", "space_group": "Fm-3m", "share_of_atoms": 0.25, "formation_energy_eV_per_atom": -1.061, "structure_is_from": "the Materials Project"}], "energy_above_that_mixture_meV_per_atom": -5}, "structure": {"cell": {"a": 11.819, "b": 9.306, "c": 8.136}, "sites": [["Er", "4c", 0.0048, 0.25, 0.02], ["Er", "4c", 0.2269, 0.25, 0.3287], ["Er", "4c", 0.2908, 0.25, 0.8391], ["Er", "8d", 0.0648, 0.0633, 0.6889], ["Bi", "4c", 0.4716, 0.25, 0.1016], ["Bi", "8d", 0.1751, 0.5074, 0.0625]], "relaxed_in": "r²SCAN+rVV10", "before_relaxation": {"source": "a calculated one from the Materials Project", "space_group": "Pnma", "cell": {"a": 11.895, "b": 9.353, "c": 8.2}, "sites": [["Er", "4c", 0.0054, 0.25, 0.0199], ["Er", "4c", 0.2269, 0.25, 0.3284], ["Er", "4c", 0.291, 0.25, 0.8397], ["Er", "8d", 0.0647, 0.0638, 0.6891], ["Bi", "4c", 0.4721, 0.25, 0.1015], ["Bi", "8d", 0.1753, 0.508, 0.0619]]}}, "notes_on_the_results": {"notes": ["The formation energy is relative to hcp Er (with weak ferromagnetic 5d moments in r²SCAN+rVV10; another order or stacking of that metal may lie slightly lower) and rhombohedral Bi.", "Another structure of this formula, one from the Materials Project in space group Pnma too, lies 4 meV per atom below the crystal, which counts as a tie, and has nearly the same volume.", "Formation energies here have false steps from one lanthanide to the next. The energy above the hull mostly cancels these steps. These calculations overstate the lanthanides' contraction.", "Weak moments appear on a coarse mesh of k-points, but not on the finest.", "In r²SCAN+rVV10 the crystal came out without moments, but a metal with much Er can have a lower state with weak 5d moments, as the element has. Its formation energy, and any height above the hull, would then be slightly too high."], "on_the_method": {"known_error": "On compounds with a large volume per atom in our tests, it missed measured formation enthalpies by 0.06 eV per atom and volumes by 1.7% on average. Its competing phases and elements may have used any of our builds. Put on one zero, their energies agreed within 0.13 meV per atom in nine of ten, but about one magnetic run in fifty ended in another state."}}, "run_times": {"relaxation_and_ground_state": ["The learned potential PET-OMat, first guess at the structure, which DFT may not use (32 atoms): 10 s on 4 vCPUs (Intel Xeon).", "Our DFT code, r²SCAN+rVV10 single point, 15 runs: from 18 s (32 atoms, 54 k-points, light settings) to 7.2 min (32 atoms, 96 k-points, spin-polarised) on 16 vCPUs (Intel Xeon), summing to 38 min.", "Our DFT code, r²SCAN+rVV10 relaxation, 2 runs (32 atoms, 54 k-points, spin-polarised, 6 steps): 4.2 to 5.8 min each on 16 vCPUs (Intel Xeon).", "Our DFT code, r²SCAN+rVV10 single point with band energies (32 atoms, 72 k-points, bands at 72 k-points): 89 s on 16 vCPUs (Intel Xeon)."]}}